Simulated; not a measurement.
{"formula": "TbIrSi", "space_group": "Pnma", "property": "optical response and colour of a metal", "method": {"name": "r²SCAN", "program": "our DFT code", "known_error": "In our tests on 21 metals, its reflectance near 633 nm missed the measured one by 4 percentage points in the median, but by 19 to 28 in copper, TiN and AuAl₂, and in an earlier test by 38 in VN."}, "notes": ["The spectrum is that of independent particles, without local fields or spin–orbit coupling. The free electrons' damping isn't calculated, but taken as 0.1 eV. The transitions between bands are smeared by 0.1 eV, and their lifetimes, which would smooth peaks and dips, are left out.", "A reflectance is a flat surface's at normal incidence, and the colour is that of its mirror reflection in daylight. They and ε are means over polarisations. The film is free-standing and has that mean ε, and the sunlight is AM1.5G. The sphere is far smaller than the wavelength, and a value for a range is a mean over photon energy.", "The 4f electrons of Tb are held in the core, so every transition from or to them is missing.", "The lowest plasmon is taken as the first energy at which ε₁ rises through zero with an ε₂ under 2, or under 5 if that zero is sharp. The strongest peak of energy loss can lie far higher. Over 8 eV ε₁ often grazes zero, so the plasmon can be many eV wide, and another zero could have counted. Its energy hasn't been tested against measurement.", "The remaining notes are on the crystal's structure and ground state.", "Tb is calculated as trivalent, with its 4f electrons held in the core, so their moment and levels are left out. Its PAW file is pslibrary's, regenerated with an added f projector that was set by agreement with VASP.", "The ground state's values with spin–orbit coupling are our DFT code's without it, plus the changes that VASP finds in r²SCAN, since our DFT code can't add it with our PAW files that hold 4f electrons in the core."], "values": {"unscreened_plasma_energy_of_free_electrons_eV": 2.78, "least_unscreened_plasma_energy_over_polarisations_eV": 2.39, "polarisation_of_plasmon_and_onset": "along b", "lowest_plasmon_eV": 17.63, "interband_onset_eV": null, "reflectance_percent": {"450 nm": 41, "550 nm": 41, "633 nm": 42, "650 nm": 43}, "permittivity_at_633_nm": {"ε1": 5.7, "ε2": 13}, "interband_ε2": {"0.5 eV": 27, "0.75 eV": 23, "1 eV": 22, "1.25 eV": 24, "1.5 eV": 20, "2 eV": 13, "3 eV": 13, "5 eV": 8.9}, "colour_CIELAB": {"L*": 70, "a*": -1, "b*": -1, "C*": 1}, "sunlight_absorbed_by_an_opaque_piece_percent": 53, "daylight_through_a_10_nm_film_percent": 32, "width_of_hyperbolic_range_eV": 0.0, "absorption_of_a_small_sphere_in_water_um2_per_um3": {"400 to 700 nm": 12, "700 to 1350 nm": 5.5}, "mean_interband_ε2_from_800_to_2500_nm": 23}, "structure": {"cell": {"a": 6.906, "b": 4.248, "c": 7.348}, "sites": [["Tb", "4c", 0.0031, 0.25, 0.1858], ["Ir", "4c", 0.3459, 0.25, 0.9317], ["Si", "4c", 0.1988, 0.25, 0.6088]], "relaxed_in": "r²SCAN", "starting_structure": "a calculated one from the Materials Project"}, "ground_state": {"method": "r²SCAN", "program": "our DFT code", "energy_above_hull_meV_per_atom": 0, "magnetic_order_without_4f_moments": "none"}, "notes_on_the_results": {"notes": ["The free electrons' plasma energy is 2.78 eV (2.4 along a, 3.2 along b and 2.7 along c). The plasmon is given for light polarised along b, where the crystal conducts best. That polarisation's ε₁ first rises through zero at 0.64 eV, but with an ε₂ of 23 that is too damped to count as a plasmon. The lowest zero that is sharp, or has little loss, is the plasmon at 17.63 eV.", "For light polarised along b, the ε₂ of the transitions between bands is already over 1 at 0.3 eV, the lowest energy that is looked at, so no onset is given. A clear window, in which it stays under 1 just above the plasmon, is looked for only where the plasmon lies under 5 eV.", "At 633 nm, depending on the polarisation, it reflects 41% along a, 43% along b and 42% along c, a contrast of 2 points.", "The absorption of a small sphere of it in water has no strong, clear peak between 0.5 and 5 eV, but rises to 49 μm² per μm³ by 5 eV. The sphere's plasmon needs ε₁ near −3.5 and a small ε₂.", "From 6.61 eV to 7.77 eV, ε₁ is negative for one polarisation and positive for another, and that is the widest of several such stretches. But to count as hyperbolic it has to be larger in size than ε₂ in both, and no such range is 0.05 eV wide. Within that stretch it comes nearest at 6.76 eV, where ε is 0.09 + 8.3i along a, −0.50 + 8.7i along b and 0.43 + 7.5i along c."]}, "run_times": {"this_property": ["Our DFT code, r²SCAN single point with independent-particle optics (12 atoms, 300 k-points, 104 empty bands): 31 min on 4 vCPUs (AMD EPYC)."]}}